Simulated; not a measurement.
{"formula": "Ba3ZnON2", "space_group": "P4/mmm", "property": "Seebeck coefficient against doping and temperature", "of": {"carriers": "electrons"}, "method": {"name": "Boltzmann equation at a constant relaxation time, on HSE06's bands with spin–orbit coupling, as our own script fitted them to its levels and r²SCAN's", "program": "The DFT code and BoltzTraP2 26.3.1", "known_error": "In our tests on 16 doped crystals with gaps under 1 eV in r²SCAN, it missed 66 measured coefficients by 20 μV/K in the median, and nine in ten by under 70. Our checks add no k-points between the lines that a note describes, so a value can occasionally be off by several times what they show, above all where many bands cross near an edge, as in a supercell."}, "notes": ["Each mass is that of one parabolic band with as many electrons and the same conductivity or Seebeck coefficient.", "The values without an axis are for grains of all orientations side by side.", "While one sign of carrier conducts, the coefficient depends on how the relaxation time changes with energy, and not on its length. The second set of values has scattering in proportion to the density of states, which in doped crystals missed measurements by more, nearly always falling short, and sometimes had the wrong sign.", "The highest power factor is sought among the dopings of 10¹⁷ to 10²¹ per cm³ that give the coefficient the carriers' own sign, and leave the Fermi level within 0.5 eV of the gap.", "Doping only moves the Fermi level in the static crystal's bands, which is crude at 10²¹ per cm³. Phonon drag and polarons are left out, and whether the crystal can be so doped or so heated isn't calculated."], "values": {"net_doping_per_cm3": [1e+18, 1e+19, 1e+20, 1e+21], "seebeck_coefficient_microvolt_per_K": {"300 K": [-492, -298, -126, -32], "600 K": [-586, -389, -200, -65], "900 K": [-633, -443, -250, -95]}, "seebeck_coefficient_with_scattering_by_density_of_states_microvolt_per_K": {"300 K": [-423, -236, -93, -12], "600 K": [-532, -337, -158, -30], "900 K": [-585, -391, -202, -50]}, "seebeck_coefficient_by_axis_microvolt_per_K": {"a": {"300 K": [-496, -302, -131, -36], "600 K": [-593, -395, -206, -74], "900 K": [-634, -452, -259, -107]}, "c": {"300 K": [-489, -295, -123, -29], "600 K": [-582, -385, -196, -57], "900 K": [-632, -436, -243, -84]}}, "conductivity_over_relaxation_time_1e18_per_ohm_m_s": {"300 K": [0.048, 0.48, 4.8, 47], "600 K": [0.048, 0.48, 4.8, 46], "900 K": [0.048, 0.48, 4.8, 46]}, "conductivity_over_relaxation_time_by_axis_1e18_per_ohm_m_s": {"a": {"300 K": [0.029, 0.29, 3.0, 32], "600 K": [0.03, 0.3, 3.1, 33], "900 K": [0.032, 0.31, 3.1, 33]}, "c": {"300 K": [0.086, 0.86, 8.4, 75], "600 K": [0.083, 0.83, 8.2, 73], "900 K": [0.081, 0.8, 8.0, 71]}}, "undoped_seebeck_coefficient_microvolt_per_K": {"600 K": -299, "900 K": -226}, "undoped_seebeck_coefficient_with_scattering_by_density_of_states_microvolt_per_K": {"600 K": -731, "900 K": -575}, "undoped_seebeck_coefficient_by_axis_microvolt_per_K": {"a": {"600 K": 147, "900 K": 93}, "c": {"600 K": -924, "900 K": -693}}, "undoped_conductivity_over_relaxation_time_1e18_per_ohm_m_s": {"600 K": 6.2e-05, "900 K": 0.0065}, "undoped_conductivity_over_relaxation_time_by_axis_1e18_per_ohm_m_s": {"a": {"600 K": 5.4e-05, "900 K": 0.0058}, "c": {"600 K": 7.7e-05, "900 K": 0.0078}}, "undoped_carriers_of_each_sign_per_cm3": {"600 K": 830000000000000.0, "900 K": 8.9e+16}, "fermi_level_above_the_conduction_band_bottom_eV": {"300 K": [-0.07, -0.01, 0.08, 0.36], "600 K": [-0.21, -0.09, 0.05, 0.35], "900 K": [-0.37, -0.19, 0.0, 0.33]}, "conductivity_mass_in_electron_masses": {"300 K": [0.59, 0.59, 0.59, 0.6], "600 K": [0.59, 0.59, 0.59, 0.61], "900 K": [0.59, 0.59, 0.59, 0.61]}, "seebeck_mass_in_electron_masses": {"300 K": [0.99, 1.0, 1.0, 1.1], "600 K": [1.0, 1.0, 1.0, 1.1], "900 K": [1.0, 1.0, 1.0, 1.1]}, "highest_power_factor_over_relaxation_time_1e10_W_per_m_K2_s": {"300 K": 7.7, "600 K": 22, "900 K": 41}, "doping_at_that_power_factor_per_cm3": {"300 K": 1e+20, "600 K": 3e+20, "900 K": 8e+20}, "seebeck_coefficient_at_that_power_factor_microvolt_per_K": {"300 K": -129, "600 K": -129, "900 K": -104}, "gap_of_these_bands_eV": 1.21}, "structure": {"cell": {"a": 4.107, "c": 9.167}, "sites": [["Ba", "1a", 0, 0, 0], ["Ba", "2h", 0.5, 0.5, 0.2818], ["Zn", "1b", 0, 0, 0.5], ["O", "1c", 0.5, 0.5, 0], ["N", "2g", 0, 0, 0.3011]], "relaxed_in": "r²SCAN", "starting_structure": "a calculated one from the Materials Project"}, "ground_state": {"method": "r²SCAN", "program": "dft", "energy_above_hull_meV_per_atom": 9, "magnetic_order": "none"}, "notes_on_the_results": {"notes": ["The bands are r²SCAN's, corrected by a fit to HSE06's own levels at 42 k-points. Near the edges the fit misses a point that is left out of it by about 2 meV, on average.", "The bands have a gap of 1.21 eV, against a gap of 0.59 eV in r²SCAN with spin–orbit coupling.", "Within 0.3 eV of their bottom, the conduction bands have minima at A (one valley) and at A (one valley, 0.03 eV higher). Valleys with a barrier of under 15 meV between them count as one. Where two bands cross, the interpolation can make the crossing look like a valley.", "The sums count the calculated bands' states within 1.2 eV of the band edges, with BoltzTraP2's limit on the Fermi function's argument (fd._FD_XMAX) set to 60. For the second set, our script finds the mean squared velocity at each energy in bins of 0.005 meV, on up to eight randomly shifted k-meshes.", "BoltzTraP2 interpolated the bands from 677 k-points that symmetry leaves distinct, and misses further points near the edges by about 1 meV. The crystal's lattice planes lie up to 9.2 Å apart, so each k-point near a band edge was put on a line of 16 across the zone, at right angles to those planes. As a check, the sums were repeated with lines of half as many, and with a Fourier series that is smoother from one line to the next, each time with other random shifts. That changes the given tables of Seebeck coefficients and conductivities by 1% or less, with a coefficient's size taken as at least 86 μV/K and at most 500.", "The undoped values hang on the gap, and the coefficient above all on the assumption that electrons and holes have the same relaxation time. At 600 and 900 K they hold only for a perfect crystal, since a real one's defects can outnumber so few carriers. At 300 K so few carriers cross the gap that they aren't given.", "The remaining notes are on the crystal's structure and ground state.", "At its size, the gap in r²SCAN is typically 20 to 40% too narrow, by our tests, and can be under half the real one."]}, "run_times": {"this_property": ["r²SCAN+SOC single point with band energies, 7 runs (7 atoms, 128 k-points): from 9 s (bands at 40 k-points) to 23 s (bands at 113 k-points) on 16 vCPUs, summing to 1.9 min.", "r²SCAN+SOC single point with band energies (7 atoms, 128 k-points, bands at 12 k-points): 24 s on 4 vCPUs (AMD EPYC).", "Gaussian-process model of a hybrid's correction to the bands, 3 runs: 1 s each on 4 vCPUs (Intel Xeon), summing to 3 s.", "HSE06+SOC single point with band energies, 2 runs (7 atoms, 75 k-points, light settings): 81 s (bands at 12 k-points) and 87 s (bands at 18 k-points) on 16 vCPUs (AMD EPYC).", "BoltzTraP2, band interpolation and Boltzmann transport, 3 runs (7 atoms, 6 bands): from 11 s (363 irreducible k-points) to 16 s (677 irreducible k-points) on 4 vCPUs (AMD EPYC), summing to 41 s.", "BoltzTraP2, band interpolation and search for valleys (7 atoms, 6 bands, 188 irreducible k-points): 4 s on 4 vCPUs (AMD EPYC).", "Together these used 79 vCPU-minutes."]}}